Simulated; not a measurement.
{"formula": "Tl3Ga9O2S13", "space_group": "P-6", "property": "Pockels effect", "method": {"name": "r²SCAN perturbation theory for χ⁽²⁾, the Raman tensors, the Born charges and the vibrations at Γ, in a clamped cell at 0 K and at low optical frequency", "program": "The DFT code, with our own scripts for combining those by Veithen, Gonze and Ghosez's formula", "known_error": "In our tests on ten bulk crystals with gaps over 1.5 eV in r²SCAN, a main entry was typically 16% from the measured one and 0.6 to 1.3 times it, but three or four times off against films of AlN and GaN, and other entries were rougher."}, "notes": ["r is in Voigt's notation, with x along a and z along c. Symmetry gives the entries that aren't listed, and all change sign in the inverted crystal.", "Each largest value is over all polarisations of the light and directions of the field. The field's sense, which isn't given, is the one that makes r positive, and its parts' signs follow that.", "A field E changes the refractive index n by −n³rE/2.", "The tests that give the known error had no compound of Tl.", "The values leave out spin–orbit coupling.", "The remaining notes are on the crystal's structure and ground state.", "The gap in r²SCAN is typically 20 to 30% too narrow, by our tests.", "With spin–orbit coupling a gap in r²SCAN is usually too narrow, so it needn't be nearer the real one than the gap without."], "values": {"largest_r_pm_per_V": 3.31, "largest_n3r_pm_per_V": 42.3, "largest_n3r_over_the_permittivity_along_the_field_pm_per_V": 1.96, "of_the_largest_r": {"light_polarised": "along a", "field": "at θ = 90° from z and φ = 38° from x", "electrons_part_pm_per_V": 0.83, "ions_part_pm_per_V": 2.48, "clamped_permittivity_along_the_field": 21.5, "vibrations_that_give_most": [{"frequency_cm-1": 39, "part_pm_per_V": 1.98, "kinetic_energy": "72% on Tl, 16% on Ga and 11% on S"}, {"frequency_cm-1": 24, "part_pm_per_V": -0.4, "kinetic_energy": "94% on Tl"}, {"frequency_cm-1": 133, "part_pm_per_V": 0.36, "kinetic_energy": "80% on S and 19% on Ga"}]}, "r_pm_per_V": {"r11": -2.59, "r22": 2.05}, "electrons_parts_pm_per_V": {"r11": -0.31, "r22": 0.94}, "ions_parts_pm_per_V": {"r11": -2.28, "r22": 1.11}, "refractive_indices_for_light_polarised": {"across c": 2.338, "along c": 2.35}}, "structure": {"cell": {"a": 9.643, "c": 7.443}, "sites": [["Tl", "1a", 0, 0, 0], ["Tl", "1b", 0, 0, 0.5], ["Tl", "1c", "1/3", "2/3", 0], ["Ga", "3k", 0.072, 0.4566, 0.5], ["Ga", "6l", 0.4421, 0.2458, 0.2348], ["O", "2i", "2/3", "1/3", 0.2361], ["S", "1d", "1/3", "2/3", 0.5], ["S", "3j", 0.3616, 0.3337, 0], ["S", "3k", 0.3852, 0.3388, 0.5], ["S", "6l", 0.0222, 0.3176, 0.2453]], "relaxed_in": "r²SCAN", "starting_structure": "a calculated one from the Materials Project"}, "ground_state": {"method": "r²SCAN", "program": "dft", "energy_above_hull_meV_per_atom": 7, "magnetic_order": "none"}, "notes_on_the_results": {"notes": ["The electrons' response keeps r²SCAN's own gap, which is about 2.5 eV on its k-mesh, though a mesh can miss the band edges. The cell is clamped, as above its acoustic resonances, so the part that a piezoelectric strain adds is left out.", "The product n³r is largest for about the same light and field as r.", "The ratio of n³r to the clamped permittivity along the field is largest for about the same light and field as r."]}, "run_times": {"this_property": ["r²SCAN DFPT Raman tensors and χ⁽²⁾ with their ground state (27 atoms, 3×3×3 k-mesh, 80-point k-mesh for the density and further k-points of its own for the field's response): 7.0 min on 16 vCPUs (Intel Xeon).", "r²SCAN DFPT Γ-point phonons, permittivity and Born charges with their ground state (27 atoms, 36 k-points, further k-points of its own for the field's response): 3.9 min on 16 vCPUs (Intel Xeon).", "Together these used 2.9 vCPU-hours."]}}